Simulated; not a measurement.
{"formula": "Sr3CrSn2O9", "space_group": "C2/m", "property": "phonon spectrum", "method": {"name": "harmonic phonons by finite displacements in r²SCAN+U", "program": "Our DFT code for the forces and phonopy 4.13 for the dynamical matrices, with our own scripts for the force constants, their interpolation and the sums", "known_error": "In our tests of r²SCAN, 11 of 136 crystals with a measured structure had an imaginary mode, and in 7 crystals whose lowest mode was at 20i to 73i cm⁻¹, VASP's lay within 9 cm⁻¹ of it. Those tests had phonopy's usual interpolation, and not this one, which hasn't been tested against measurement. It's least sure for the softest sound waves, which it can make too stiff or too soft, above all in layers, chains or molecules."}, "notes": ["The force constants are from frozen waves at 6 distinct wavevectors, on a superlattice that is at least 11 Å across.", "The LO–TO splitting is from Born charges and ε∞ found by perturbation theory in our DFT code with PBEsol+U, on the crystal as relaxed in PBEsol+U, with a U of 2.8 eV on Cr, so the longitudinal modes and the highest frequency are less sure than the rest.", "The optical frequencies at Γ are without the shift of the longitudinal modes.", "The zone's boundary is listed only where a wave doubles the cell.", "A negative frequency is an imaginary one.", "Wavevectors q are in the reciprocal axes of the conventional cell.", "The values leave out spin–orbit coupling.", "The remaining notes are on the crystal's structure and ground state.", "r²SCAN+U can choose the wrong magnetic order, or give one to a crystal that really has none.", "With a U, an order of the d orbitals can distort a crystal far more than it really does."], "caution": "Some of these results are doubtful; see the notes after them.", "values": {"has_imaginary_modes": true, "most_imaginary_frequency_cm-1": -133, "most_imaginary_at": "q = (0, 0, 1/2)", "highest_frequency_cm-1": 840, "optical_frequencies_at_gamma_cm-1": [-50, 48, 48, 59, 59, 89, 95, 104, 106, 110, 111, 123, 124, 135, 141, 203, 226, 230, 238, 250, 263, 267, 268, 273, 312, 316, 333, 355, 370, 371, 375, 423, 425, 530, 531, 550, 609, 645, 682, 686, 802, 835], "highest_longitudinal_frequency_at_gamma_cm-1": 839, "frequencies_at_zone_boundary_cm-1": {"q = (0, 0, 1/2)": [-133, -131, -117, 69, 80, 83, 83, 107, 118, 119, 119, 128, 130, 139, 146, 153, 156, 169, 189, 193, 222, 242, 253, 265, 279, 282, 294, 295, 325, 360, 366, 372, 378, 393, 424, 445, 520, 565, 571, 574, 680, 687, 776, 797, 840], "q = (1, 0, 0)": [-114, 79, 89, 93, 94, 97, 104, 107, 114, 122, 122, 145, 147, 160, 164, 182, 186, 194, 217, 221, 222, 242, 243, 253, 258, 276, 286, 313, 313, 314, 317, 391, 400, 408, 434, 452, 523, 541, 561, 650, 653, 680, 785, 800, 812], "q = (1/2, 1/2, 0)": [-100, 78, 86, 95, 99, 101, 101, 107, 109, 123, 133, 151, 154, 160, 168, 173, 187, 195, 213, 232, 233, 242, 250, 264, 273, 284, 291, 302, 307, 319, 347, 397, 403, 406, 424, 450, 542, 561, 565, 636, 661, 686, 780, 798, 813], "q = (1, 0, 1/2)": [46, 52, 81, 90, 90, 94, 101, 103, 110, 114, 139, 140, 152, 153, 158, 167, 173, 212, 214, 234, 241, 243, 246, 256, 256, 267, 269, 290, 303, 334, 336, 363, 377, 433, 434, 454, 531, 552, 559, 651, 668, 682, 744, 808, 818], "q = (1/2, 1/2, 1/2)": [52, 76, 87, 97, 97, 98, 104, 105, 110, 117, 126, 141, 145, 152, 165, 172, 173, 204, 227, 242, 246, 249, 256, 260, 268, 271, 286, 294, 298, 336, 338, 371, 385, 407, 440, 460, 529, 549, 595, 647, 658, 684, 759, 795, 820]}, "dispersion_cm-1": {"(ζ, 0, 0)": {"ζ = 0": [-50, 0, 0, 0, 48, 59, 59, 59, 95, 99, 105, 106, 110, 111, 124, 129, 141, 156, 203, 228, 230, 238, 257, 267, 268, 273, 312, 314, 316, 349, 355, 370, 375, 423, 423, 425, 531, 550, 562, 609, 646, 682, 770, 802, 835], "ζ = 1/2*": [-93, 63, 64, 81, 86, 97, 98, 103, 103, 109, 113, 116, 131, 134, 144, 149, 150, 175, 207, 224, 228, 246, 250, 253, 262, 276, 298, 299, 312, 342, 343, 383, 388, 412, 431, 442, 526, 557, 563, 608, 658, 681, 779, 798, 827], "ζ = 1": [-114, 79, 89, 93, 94, 97, 104, 107, 114, 122, 122, 145, 147, 160, 164, 182, 186, 194, 217, 221, 222, 242, 243, 253, 258, 276, 286, 313, 313, 314, 317, 391, 400, 408, 434, 452, 523, 541, 561, 650, 653, 680, 785, 800, 812]}, "(0, ζ, 0)": {"ζ = 0": [-48, 0, 0, 0, 48, 48, 59, 73, 89, 95, 106, 110, 111, 114, 123, 135, 141, 146, 218, 226, 230, 250, 263, 267, 268, 273, 302, 312, 333, 355, 355, 371, 375, 418, 423, 425, 530, 550, 573, 609, 645, 686, 774, 802, 835], "ζ = 1/2*": [22, 48, 78, 87, 99, 101, 103, 104, 106, 118, 128, 135, 142, 164, 170, 196, 199, 206, 209, 214, 217, 246, 257, 265, 266, 282, 294, 309, 310, 326, 358, 366, 395, 421, 430, 446, 537, 549, 592, 638, 651, 683, 781, 798, 812], "ζ = 1": [-114, 79, 89, 93, 94, 97, 104, 107, 114, 122, 122, 145, 147, 160, 164, 182, 186, 194, 217, 221, 222, 242, 243, 253, 258, 276, 286, 313, 313, 314, 317, 391, 400, 408, 434, 452, 523, 541, 561, 650, 653, 680, 785, 800, 812]}, "(0, 0, ζ)": {"ζ = 0": [-50, 0, 0, 0, 48, 48, 59, 59, 95, 95, 105, 106, 110, 111, 124, 130, 141, 158, 203, 230, 232, 238, 258, 267, 268, 273, 299, 316, 333, 355, 370, 371, 375, 389, 423, 436, 531, 534, 550, 609, 682, 684, 760, 802, 839], "ζ = 1/4*": [-112, -102, -85, 46, 49, 82, 91, 97, 102, 110, 116, 119, 123, 127, 130, 135, 144, 160, 200, 229, 236, 243, 248, 255, 261, 275, 308, 315, 323, 355, 365, 372, 380, 391, 422, 442, 525, 546, 558, 598, 681, 686, 767, 800, 840], "ζ = 1/2": [-133, -131, -117, 69, 80, 83, 83, 107, 118, 119, 119, 128, 130, 139, 146, 153, 156, 169, 189, 193, 222, 242, 253, 265, 279, 282, 294, 295, 325, 360, 366, 372, 378, 393, 424, 445, 520, 565, 571, 574, 680, 687, 776, 797, 840]}}, "density_of_states": {"bin_width_cm-1": 50, "percent_of_modes": [1, 11, 17, 9, 10, 12, 7, 6, 6, 1, 3, 4, 2, 4, 0, 4, 3], "percent_imaginary": 2.3}, "mean_frequency_cm-1": null, "zero_point_energy_meV_per_atom": null, "vibrational_entropy_J_per_K_mol_atoms": null, "isochoric_heat_capacity_J_per_K_mol_atoms": null}, "structure": {"cell": {"a": 9.8, "b": 5.604, "c": 6.901, "beta": 90.45}, "sites": [["Sr", "2a", 0, 0, 0], ["Sr", "4i", 0.3328, 0, 0.6644], ["Cr", "2c", 0, 0, 0.5], ["Sn", "4i", 0.3351, 0, 0.1737], ["O", "2b", 0, 0.5, 0], ["O", "4e", 0.25, 0.25, 0], ["O", "4i", 0.174, 0, 0.3551], ["O", "8j", 0.0699, 0.2394, 0.6663]], "relaxed_in": "r²SCAN+U (U = 1 eV on Cr)", "starting_structure": "a calculated one from the Alexandria database"}, "ground_state": {"method": "r²SCAN+U", "program": "our DFT code", "energy_above_hull_meV_per_atom": 53, "magnetic_order": "antiferromagnetic"}, "notes_on_the_results": {"notes": ["For the interpolation, each force constant, apart from the dipoles' part, which is summed by Ewald's method, is shared among its pair's periodic images, with weights that fall as the seventh power of their distance, and the shares are then adjusted to meet Born and Huang's conditions of rotational invariance and zero stress. That leaves the modes at the superlattice's own wavevectors as they were calculated.", "There are imaginary modes at 4 of the 6 wavevectors that were calculated. The lowest calculated mode is 133i cm⁻¹ at q = (0, 0, 1/2). It has 100% of its kinetic energy on O. O moves furthest. So the crystal would distort at 0 K, unless zero-point motion prevents it. Heat can make such a structure stable, which harmonic phonons can't show.", "The sums over the modes don't count as values, since they need every mode to be real. With every imaginary mode, which is 2.3% of all, taken as a real one of the same size, the sums over the zone give a mean frequency of 306 cm⁻¹, a zero-point energy of 56.9 meV per atom, and at 298 K an entropy of 24.3 and a heat capacity of 20.2 J/(K·mol of atoms). The lowest gap in the spectrum runs from 460 to 520 cm⁻¹.", "The forces are those of its calculated antiferromagnetic order at 0 K.", "Its d or f orbitals are ordered, and how its modes split depends on which of their states the search found.", "The dispersion's lines are in the reciprocal axes of the conventional cell, and run from Γ up to the wave that doubles the primitive cell. A point with * is interpolated, which is least sure for the lowest branches, and can make a real mode imaginary, or an imaginary one real. At ζ = 0 the longitudinal modes have their shift for that direction.", "The remaining notes are on the crystal's structure and ground state.", "The crystal's relaxation began in space group P-3m1 with 15 atoms in the primitive cell, and didn't keep that symmetry.", "In our tests on oxides of tetravalent or pentavalent Cr, so narrow a gap in r²SCAN with a U was typically a quarter of HSE06's. So it may be several times too narrow, though the only one that we could set against measurement was too wide."]}, "run_times": {"this_property": ["Our DFT code, r²SCAN+U single point, 132 runs (spin-polarised): from 39 s (30 atoms, 144 k-points) to 3.3 min (60 atoms, 72 k-points) on 16 vCPUs, summing to 4.4 h.", "Our DFT code, PBEsol+U single point, 2 runs (30 atoms, 24 k-points, spin-polarised): 23 to 25 s each on 4 vCPUs (AMD EPYC).", "Our DFT code, PBEsol+U single point, 2 runs (30 atoms, spin-polarised): 26 s (96 k-points) and 42 s (128 k-points) on 16 vCPUs (AMD EPYC).", "Our DFT code, PBEsol+U search for the lowest filling of the orbitals (30 atoms, 8 k-points, spin-polarised, light settings): 93 s on 4 vCPUs (AMD EPYC).", "Our DFT code, PBEsol+U relaxation (30 atoms, 48 k-points, spin-polarised, 8 steps): 33 s on 16 vCPUs (AMD EPYC).", "Our DFT code, PBEsol+U single point with band energies, 2 runs (30 atoms, 96 k-points, spin-polarised): 36 s (bands at 37 k-points) and 62 s (bands at 117 k-points) on 16 vCPUs (AMD EPYC).", "Our DFT code, PBEsol+U DFPT permittivity and Born charges with their ground state (30 atoms, 96 k-points, further k-points of its own for the field's response, spin-polarised): 9.0 min on 16 vCPUs (AMD EPYC).", "phonopy, phonon spectrum and thermal properties from given force constants (15 atoms): 8 s on 4 vCPUs (AMD EPYC).", "phonopy, phonon spectrum and thermal properties from given force constants (15 atoms): 63 s on 1 vCPU (Intel Xeon).", "phonopy, phonon density of states from given force constants (15 atoms): 25 s on 1 vCPU (Intel Xeon).", "phonopy, phonon dispersion from given force constants (15 atoms): 1 s on 1 vCPU (Intel Xeon).", "Together these used 74 vCPU-hours."]}}